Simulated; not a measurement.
{"formula": "CsRb3Os2O8", "space_group": "P-3m1", "property": "band gap", "method": {"name": "HSE06, without phonons or spin–orbit coupling", "program": "dft", "known_error": "In our one test on a magnet of a 4d or 5d metal HSE06's gap was about 2 eV wider than the measured one, and in 44 magnetic insulators of 3d metals it missed by 0.7 eV on average."}, "notes": ["Whether the gap is direct is judged in the zone of the magnetic cell, which is twice as large as the crystal's primitive cell and folds its bands.", "Excitations within a partly filled d shell can absorb light far below this gap.", "Spin–orbit coupling, which is left out, may change this gap.", "An atomic sphere holds only a third to three quarters of a 4d or 5d ion's spin.", "The remaining notes are on the crystal's structure and ground state.", "The magnetic orders were compared without spin–orbit coupling, which is strong on Os, and can change which is lowest.", "r²SCAN can choose the wrong magnetic order, or give one to a crystal that really has none."], "values": {"band_gap_eV": 2.52, "gap_type": "indirect", "least_direct_gap_eV": 2.55, "band_gap_with_spin_orbit_eV": null, "sizes_of_the_largest_moments_within_atomic_spheres_μB": {"Os": 0.7, "O": 0.17}}, "structure": {"cell": {"a": 6.327, "c": 8.915}, "sites": [["Cs", "1a", 0, 0, 0], ["Rb", "1b", 0, 0, 0.5], ["Rb", "2d", "1/3", "2/3", 0.1919], ["Os", "2d", "1/3", "2/3", 0.6856], ["O", "2d", "1/3", "2/3", 0.487], ["O", "6i", 0.1819, 0.8181, 0.7637]], "relaxed_in": "r²SCAN", "starting_structure": "a calculated one from the Alexandria database"}, "ground_state": {"method": "r²SCAN", "program": "dft", "energy_above_hull_meV_per_atom": 89, "band_gap_eV": 1.33, "band_gap_with_spin_orbit_eV": 1.19, "magnetic_order": "antiferromagnetic"}, "notes_on_the_results": {"notes": ["HSE06 with spin–orbit coupling isn't set up here for magnets. The change that the coupling makes in r²SCAN would leave a gap of 2.38 eV, but what it does to this partly filled shell there needn't hold in HSE06."]}, "run_times": {"this_property": ["HSE06 single point with band energies (28 atoms, 18 k-points, bands at 9 k-points, spin-polarised): 1.7 min on 32 vCPUs (Intel Xeon)."]}}